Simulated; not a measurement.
{"material": "amorphous SiO₂/largely crystalline HfO₂ with an oxide layer of 75% Ho and 25% Ba", "family": "dipole layers between amorphous silica and largely crystalline hafnia", "design": {"dopant": "Ba", "codopant": "Ho", "share": 75}, "added_cations_1e14_per_cm2": {"Ba": 1.81, "Ho": 5.44}, "method": "Learned potentials made this structure. NEP89 quenched the two films, and PET-MAD relaxed them, and then, with every mass set to 25 u, melted the middle of the stack at 5000 K, held it at 3200 K for 4.5 ps, cooled it to 1400 K in 9 ps and then to 100 K, and relaxed it. r²SCAN in our DFT code at 500 eV (PAW, Γ point, dipole correction) then relaxed it for up to 12 steps, towards 0.12 eV/Å. Atoms tagged 0 stayed where the potentials put them, and those tagged 2 moved as one body. The undoped stacks' and crystalline oxides' values were calculated beforehand in our DFT code, with the same PAW files. A threshold shift is the vacuum step of a blank, which is the same stack with a layer of HfO₂, less this stack's. The learned potential is poor for open 4f shells, so it melted Y in place of Ho, and only the DFT relaxation tells the two apart. There Ho is trivalent, with its 4f electrons held in the core, so their levels are left out of the gap.", "check_against_measurements": "This method missed its check: for six elements, differences between mean shifts were 0.32 V off, where 0.25 was allowed and predicting no change gives 0.44. That supports a large change's direction, and not its size. The other quantities are unchecked. No measured shift was compared for Ba. No measured shift was compared for Ho.", "limits": "There is no silicon channel, gate metal or fixed charge, and the layer was put at the interface by hand. The potentials have no explicit long-range electrostatics. PET-MAD's energies favour large dipoles more than r²SCAN's do, so it probably exaggerates differences between layers. The slab's free faces can set its gap. The melt's height is fixed by an assumed volume for each oxide, which the added thickness mostly repeats.", "note": "This is one small glass. Its step scatters from glass to glass by 0.6 to 1.2 V, depending on the layer, so only the mean of many is a prediction. A state's shares are as our DFT code divides it among the atoms, and another division would give other shares.", "caution": "Some of these results are doubtful; see the notes after them.", "zero_of_the_shifts": "The blank only adds HfO₂ to HfO₂, which should shift nothing, yet its vacuum step lies 0.26 ± 0.05 V from that of the stack with no layer, for an unknown cause. So the zero of these shifts is unsure by about that much, and those from the blank were mostly more negative than the measured ones.", "threshold_shift_of_all_cells_V": {"mean": -0.553, "standard_error": 0.078, "cells": 128, "mean_from_the_stack_with_no_layer": -0.289}, "r2SCAN": {"vacuum_step_hafnia_less_silica_eV": -2.265, "slab_gap_eV": 3.664, "highest_filled_state_shares": {"Si": 0.04, "O": 0.95, "Hf": 0.0, "Ho": 0.01, "Ba": 0.0}, "lowest_empty_state_shares": {"Si": 0.0, "O": 0.39, "Hf": 0.61, "Ho": 0.0, "Ba": 0.0}, "threshold_shift_V": 0.869, "largest_force_left_eV_per_angstrom": 0.073, "dopants": {"Ba": {"effective_coordination_number": 7.18, "oxygen_bond_angstrom": 2.856, "share_of_its_oxygens_on_Si": 0.47, "share_of_its_oxygens_on_Hf": 0.6}, "Ho": {"effective_coordination_number": 5.09, "oxygen_bond_angstrom": 2.219, "share_of_its_oxygens_on_Si": 0.44, "share_of_its_oxygens_on_Hf": 0.52}}, "Si_O_Si_bridges": 42, "oxygens_on_one_Si": 12, "O_O_bonds": 0}, "structure_from_the_learned_potentials": {"cell_angstrom": [10.5, 10.5, 29.0], "elements": "Si O O Si O O O O O O O O O O Si O O O O Si O Si O Si O O O Si O O Si O Si Si O O O O O Si O O Si Si Si Si Si O O O O O O Si Si O O O Si Si Si Si O O O O O O Si Si O O O O Hf O O Hf Hf O O Hf O O O O O Hf Hf O O Hf Hf O O Hf O O O O O Hf O O O Hf Hf Hf O O Hf O O O Hf O O O O O O O O Hf O Hf Hf Hf Hf O O O O O O O O Hf Hf Hf Hf O O O Ho O O Ho O Ba Ho Ho Ho O O O O O O O Ho Ba O", "tags": "1001111100110100100000001010110110011001000101000001100100111100111110012212212222211111122211212111212122211212122211221122112121112212122211111111111111111111111", "positions_angstrom": [[5.713, 5.17, 9.762], [6.033, 1.217, 6.21], [3.886, 8.082, 8.526], [3.289, 5.051, 11.701], [0.798, 1.795, 11.664], [2.294, 9.649, 14.371], [10.25, 0.367, 9.714], [6.513, 3.774, 10.018], [4.447, 2.524, 7.936], [1.002, 2.716, 5.173], [2.714, 3.539, 12.117], [8.61, 4.455, 11.692], [8.086, 0.843, 7.896], [1.414, 7.692, 9.624], [3.244, 1.565, 8.466], [6.092, 9.52, 7.742], [1.889, 5.847, 11.452], [9.304, 9.105, 7.945], [6.905, 5.936, 5.938], [1.547, 9.244, 5.777], [5.449, 5.414, 8.189], [9.769, 4.477, 8.406], [0.288, 3.91, 7.305], [2.596, 6.413, 5.9], [4.29, 0.808, 14.605], [10.462, 9.365, 5.498], [7.957, 2.001, 11.127], [6.982, 0.121, 6.912], [4.036, 5.682, 12.95], [4.199, 4.982, 10.384], [2.14, 1.703, 5.788], [10.194, 7.041, 11.673], [5.631, 9.384, 11.812], [4.805, 9.402, 8.713], [7.857, 9.764, 5.844], [8.992, 3.364, 9.237], [4.366, 9.248, 12.879], [8.753, 5.523, 7.715], [1.642, 5.239, 5.302], [2.39, 2.077, 11.486], [5.622, 3.816, 6.037], [9.032, 7.354, 5.881], [8.516, 5.862, 6.151], [8.231, 9.481, 15.262], [4.952, 2.414, 6.386], [0.153, 0.29, 11.326], [9.152, 8.893, 6.309], [4.192, 6.049, 5.88], [2.104, 0.169, 5.236], [2.278, 7.878, 5.195], [9.487, 4.816, 5.29], [2.826, 1.98, 9.948], [1.119, 9.636, 11.793], [5.515, 5.344, 6.553], [2.284, 7.912, 8.277], [5.129, 9.465, 10.293], [2.138, 6.531, 7.455], [2.01, 1.713, 7.424], [8.929, 10.353, 8.916], [3.407, 10.428, 13.549], [0.717, 6.505, 10.51], [8.019, 3.485, 10.555], [3.814, 0.082, 8.304], [1.738, 9.137, 7.38], [0.096, 5.386, 9.516], [9.275, 0.135, 12.207], [6.589, 6.317, 10.412], [3.183, 0.995, 12.357], [7.876, 0.467, 11.465], [0.465, 4.179, 5.715], [3.65, 2.209, 5.438], [6.466, 0.213, 12.193], [7.28, 10.066, 23.761], [2.033, 3.055, 23.778], [7.195, 8.372, 19.714], [2.033, 10.059, 23.766], [4.476, 6.552, 23.827], [2.161, 8.262, 19.586], [5.905, 3.055, 22.286], [9.72, 3.058, 23.824], [7.28, 3.062, 23.754], [0.66, 10.06, 22.294], [9.722, 6.562, 23.818], [9.309, 8.695, 14.359], [5.92, 3.143, 15.996], [8.586, 9.862, 19.566], [0.936, 3.125, 20.035], [4.134, 2.628, 15.391], [7.525, 5.009, 19.726], [2.032, 6.562, 23.776], [4.476, 3.05, 23.822], [0.662, 3.061, 22.303], [2.348, 4.753, 19.696], [8.562, 6.854, 19.5], [10.045, 4.809, 22.009], [2.3, 1.243, 19.683], [2.069, 8.307, 21.814], [6.386, 1.242, 17.991], [6.123, 10.072, 20.205], [3.485, 2.922, 19.803], [7.317, 8.309, 21.809], [10.16, 6.411, 18.327], [10.043, 8.311, 22.003], [9.002, 9.933, 16.719], [2.072, 4.812, 21.821], [8.575, 8.31, 23.391], [3.324, 1.302, 23.399], [7.392, 1.118, 19.676], [0.92, 6.438, 20.119], [7.318, 4.817, 21.805], [2.706, 5.854, 16.226], [4.476, 10.052, 23.825], [9.249, 6.381, 16.642], [9.722, 10.06, 23.817], [8.572, 1.31, 23.388], [7.316, 1.31, 21.803], [3.452, 6.572, 20.037], [3.69, 4.868, 18.048], [10.044, 1.313, 22.004], [4.789, 1.303, 22.003], [3.037, 7.564, 17.779], [6.378, 5.134, 18.081], [4.794, 4.806, 22.012], [3.324, 8.302, 23.4], [6.592, 3.092, 20.051], [4.758, 6.564, 18.479], [8.572, 4.809, 23.391], [10.135, 10.212, 18.341], [5.906, 10.056, 22.292], [7.702, 0.448, 14.814], [7.889, 9.998, 10.128], [2.716, 4.056, 15.321], [2.068, 1.314, 21.815], [4.792, 8.303, 22.009], [3.238, 10.009, 19.277], [7.282, 6.561, 23.77], [9.214, 4.464, 18.851], [0.663, 6.56, 22.3], [5.911, 6.556, 22.297], [3.328, 4.803, 23.405], [10.456, 3.088, 17.994], [6.105, 6.559, 20.212], [0.488, 8.338, 18.29], [1.156, 4.951, 17.858], [7.984, 6.53, 12.001], [1.509, 6.591, 14.879], [6.91, 8.526, 15.511], [0.713, 8.344, 13.52], [9.712, 3.066, 16.173], [4.525, 9.841, 16.897], [5.121, 3.122, 18.271], [7.812, 1.862, 16.312], [5.226, 7.148, 13.86], [6.472, 8.122, 12.288], [6.12, 8.03, 18.074], [4.639, 6.498, 16.008], [1.026, 1.256, 18.064], [9.001, 1.693, 18.513], [0.848, 10.126, 20.172], [3.695, 1.92, 17.11], [7.212, 6.43, 16.149], [0.318, 4.306, 13.859], [7.08, 6.061, 14.033]]}, "structure_after_r2SCAN": {"cell_angstrom": [10.5, 10.5, 29.0], "elements": "Si O O Si O O O O O O O O O O Si O O O O Si O Si O Si O O O Si O O Si O Si Si O O O O O Si O O Si Si Si Si Si O O O O O O Si Si O O O Si Si Si Si O O O O O O Si Si O O O O Hf O O Hf Hf O O Hf O O O O O Hf Hf O O Hf Hf O O Hf O O O O O Hf O O O Hf Hf Hf O O Hf O O O Hf O O O O O O O O Hf O Hf Hf Hf Hf O O O O O O O O Hf Hf Hf Hf O O O Ho O O Ho O Ba Ho Ho Ho O O O O O O O Ho Ba O", "tags": "1001111100110100100000001010110110011001000101000001100100111100111110012212212222211111122211212111212122211212122211221122112121112212122211111111111111111111111", "positions_angstrom": [[5.702, 5.135, 9.756], [6.033, 1.217, 6.21], [3.886, 8.082, 8.526], [3.29, 4.958, 11.674], [0.784, 1.773, 11.678], [2.257, 9.527, 14.286], [10.247, 0.372, 9.707], [6.546, 3.762, 9.972], [4.447, 2.524, 7.936], [1.002, 2.716, 5.173], [2.752, 3.446, 12.13], [8.636, 4.493, 11.644], [8.086, 0.843, 7.896], [1.44, 7.68, 9.638], [3.244, 1.565, 8.466], [6.092, 9.52, 7.742], [1.884, 5.718, 11.384], [9.304, 9.105, 7.945], [6.905, 5.936, 5.938], [1.547, 9.244, 5.777], [5.449, 5.414, 8.189], [9.769, 4.477, 8.406], [0.288, 3.91, 7.305], [2.596, 6.413, 5.9], [4.29, 0.652, 14.473], [10.462, 9.365, 5.498], [7.966, 2.042, 11.192], [6.982, 0.121, 6.912], [3.998, 5.635, 12.921], [4.201, 4.867, 10.366], [2.14, 1.703, 5.788], [10.243, 6.991, 11.653], [5.656, 9.384, 11.776], [4.805, 9.402, 8.713], [7.857, 9.764, 5.844], [9.02, 3.342, 9.235], [4.355, 9.134, 12.783], [8.753, 5.523, 7.715], [1.642, 5.239, 5.302], [2.38, 2.014, 11.469], [5.622, 3.816, 6.037], [9.032, 7.354, 5.881], [8.516, 5.862, 6.151], [8.182, 9.361, 15.001], [4.952, 2.414, 6.386], [0.129, 0.271, 11.314], [9.152, 8.893, 6.309], [4.192, 6.049, 5.88], [2.104, 0.169, 5.236], [2.278, 7.878, 5.195], [9.487, 4.816, 5.29], [2.791, 1.969, 9.935], [1.086, 9.604, 11.759], [5.515, 5.344, 6.553], [2.284, 7.912, 8.277], [5.142, 9.449, 10.274], [2.138, 6.531, 7.455], [2.01, 1.713, 7.424], [8.928, 10.359, 8.906], [3.368, 10.283, 13.446], [0.749, 6.467, 10.478], [8.039, 3.492, 10.536], [3.814, 0.082, 8.304], [1.738, 9.137, 7.38], [0.093, 5.386, 9.492], [9.256, 0.148, 12.2], [6.515, 6.284, 10.486], [3.151, 0.879, 12.282], [7.856, 0.494, 11.462], [0.465, 4.179, 5.715], [3.65, 2.209, 5.438], [6.409, 0.262, 12.129], [7.319, 9.941, 23.433], [2.071, 2.93, 23.451], [7.24, 8.245, 19.399], [2.071, 9.935, 23.439], [4.514, 6.427, 23.5], [2.178, 8.146, 19.268], [5.943, 2.93, 21.959], [9.758, 2.934, 23.497], [7.318, 2.938, 23.427], [0.698, 9.936, 21.967], [9.76, 6.438, 23.491], [9.206, 8.51, 14.088], [5.87, 3.002, 15.746], [8.615, 9.736, 19.234], [0.968, 2.995, 19.707], [4.081, 2.481, 15.186], [7.561, 4.889, 19.4], [2.071, 6.438, 23.449], [4.514, 2.925, 23.495], [0.7, 2.937, 21.976], [2.376, 4.63, 19.386], [8.594, 6.73, 19.166], [10.084, 4.685, 21.681], [2.334, 1.143, 19.335], [2.107, 8.183, 21.487], [6.41, 1.128, 17.684], [6.157, 9.94, 19.875], [3.523, 2.818, 19.531], [7.355, 8.185, 21.482], [10.193, 6.291, 17.997], [10.082, 8.187, 21.675], [9.002, 9.797, 16.422], [2.11, 4.688, 21.494], [8.613, 8.186, 23.064], [3.363, 1.178, 23.072], [7.427, 0.992, 19.351], [0.942, 6.322, 19.8], [7.357, 4.693, 21.478], [2.716, 5.707, 15.929], [4.514, 9.928, 23.497], [9.262, 6.247, 16.333], [9.76, 9.936, 23.49], [8.61, 1.185, 23.061], [7.354, 1.186, 21.475], [3.478, 6.445, 19.74], [3.724, 4.735, 17.763], [10.082, 1.189, 21.677], [4.827, 1.179, 21.676], [3.065, 7.472, 17.506], [6.413, 4.994, 17.77], [4.832, 4.682, 21.684], [3.363, 8.177, 23.073], [6.62, 2.968, 19.736], [4.772, 6.436, 18.17], [8.61, 4.685, 23.064], [10.165, 10.097, 18.013], [5.944, 9.931, 21.965], [7.682, 0.336, 14.558], [7.885, 10.034, 10.122], [2.678, 3.904, 15.097], [2.107, 1.19, 21.487], [4.831, 8.179, 21.682], [3.266, 9.894, 19.009], [7.32, 6.437, 23.443], [9.26, 4.345, 18.554], [0.701, 6.436, 21.972], [5.949, 6.432, 21.97], [3.366, 4.679, 23.077], [10.469, 2.965, 17.668], [6.135, 6.43, 19.896], [0.505, 8.221, 17.965], [1.192, 4.835, 17.531], [8.02, 6.576, 11.956], [1.476, 6.482, 14.673], [6.848, 8.436, 15.277], [0.683, 8.232, 13.414], [9.691, 2.944, 15.872], [4.594, 9.716, 16.68], [5.154, 3.012, 17.994], [7.792, 1.777, 16.012], [5.258, 7.098, 13.708], [6.567, 8.185, 12.261], [6.188, 7.865, 17.762], [4.668, 6.389, 15.793], [1.041, 1.142, 17.723], [9.021, 1.576, 18.194], [0.867, 10.023, 19.84], [3.669, 1.799, 16.927], [7.215, 6.364, 15.949], [0.198, 4.202, 13.574], [7.073, 5.982, 13.861]]}, "notes_on_the_results": {"known_limit": "Where our DFT code holds a lanthanide's 4f shell in the core, it uses pslibrary's PAW files with an added f projector. That projector was set by agreement with VASP, so a repeat in VASP isn't wholly independent. "}, "run_times": ["melt and quench of 2 cells with the learned potential PET-MAD, 64 runs (163 atoms): 2,783 to 5,676 s each on 4 vCPUs (AMD EPYC, Intel Xeon).", "r²SCAN relaxation in our DFT code, 128 runs (163 atoms): 131 to 1,271 s each on 16 vCPUs (AMD EPYC, Intel Xeon).", "HSE06 single point in our DFT code, 4 runs (163 atoms): 660 to 1,453 s each on 16 vCPUs (Intel Xeon)."]}